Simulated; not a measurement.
{"formula": "MnSe", "space_group": "Fm-3m", "property": "surface energy and band edges", "of": {"face": "(3 1 1)", "termination": "half a plane of Mn, with Se at 0.82 Å beneath it as cut"}, "method": {"name": "r²SCAN on a slab, with HSE06 for the band edges that are marked so", "program": "dft"}, "notes": ["The cut leaves half of one plane on each side, and a face that ends in a whole plane can have very different values.", "The cut breaks 20.5 Mn–Se (2.71 Å) bonds per nm², for the two new faces together.", "The slab is bare and stoichiometric. A learned potential (PET-OMat) chose its cut and starting positions, from which r²SCAN relaxed it, with its middle held.", "The remaining notes are on the crystal's structure and ground state.", "A real form can lie above another if it is made at high pressure or temperature. DFT can also misrank two forms, as r²SCAN puts rutile above anatase, and hcp Co above bcc.", "The competing phase MnSe in space group F-43m has its ions in tetrahedra, and isn't the usual form, which is rock salt.", "r²SCAN can choose the wrong magnetic order, or give one to a crystal that really has none."], "caution": "Some of these results are doubtful; see the notes after them.", "structure": {"cell": {"a": 5.423}, "sites": [["Mn", "4a", 0, 0, 0], ["Se", "4b", 0.5, 0.5, 0.5]], "relaxed_in": "r²SCAN", "starting_structure": "a measured one from the Crystallography Open Database", "slab": {"atoms": 56, "thickness_A": 22.9, "surface_cell": {"a": 3.84, "b": 12.7, "gamma": 90.0}}}, "values": {"surface_energy_J_per_m2": null, "ionisation_energy_eV": null, "electron_affinity_eV": null}, "ground_state": {"method": "r²SCAN", "program": "dft", "energy_above_hull_meV_per_atom": 40, "magnetic_order": "antiferromagnetic"}, "notes_on_the_results": {"notes": ["The slab, or the cell that it's set against, may not have kept the crystal's state of spins and orbitals, since the slab has under a quarter of that cell's gap. So its figures are unreliable, and none is given as a value.", "The remaining notes are on the crystal's structure and ground state.", "The crystal lies 40 meV per atom above another structure of this formula, a measured one (COD 1010117) in space group F-43m.", "Without a U, the gap in r²SCAN of a compound with moments on an open d shell can be several times too narrow."], "on_the_method": {"known_error": "None applies, since it gives no value."}}, "run_times": {"this_property": ["The learned potential PET-OMat, first guess at the structure, which DFT may not use (4 atoms): 6 s on 4 vCPUs (Intel Xeon).", "The learned potential PET-OMat, screening and relaxations of candidate slabs, 3 runs (at most 96 atoms): from 28 s (1 face) to 48 s (7 faces) on 16 vCPUs, summing to 1.9 min.", "r²SCAN relaxation in a fixed cell (24 atoms, 15 k-points, spin-polarised, cell with vacuum, 6 steps): 43 s on 4 vCPUs (Intel Xeon 6975P-C).", "r²SCAN single point, 2 runs (spin-polarised): 6 s (4 atoms, 162 k-points) and 52 s (24 atoms, 18 k-points, cell with vacuum) on 4 vCPUs (Intel Xeon).", "r²SCAN relaxation in a fixed cell, 7 runs (spin-polarised, cell with vacuum): from 30 s (32 atoms, 15 k-points, 5 steps) to 2.9 min (56 atoms, 12 k-points, 5 steps) on 16 vCPUs (AMD EPYC), summing to 11 min.", "r²SCAN single point, 13 runs (spin-polarised): from 16 s (36 atoms, 4 k-points, cell with vacuum) to 3.6 min (28 atoms, 135 k-points, cell with vacuum) on 16 vCPUs (AMD EPYC), summing to 13 min.", "r²SCAN single point, 5 runs (spin-polarised): from 8 s (4 atoms, 160 k-points) to 32 s (24 atoms, 8 k-points, cell with vacuum) on 4 vCPUs (AMD EPYC), summing to 89 s.", "r²SCAN single point with band energies, 4 runs (spin-polarised, cell with vacuum): from 49 s (32 atoms, 18 k-points, bands at 26 k-points) to 3.9 min (56 atoms, 12 k-points, bands at 20 k-points) on 16 vCPUs (AMD EPYC), summing to 11 min.", "r²SCAN single point with band energies (4 atoms, 108 k-points, bands at 1 k-point, spin-polarised): 5 s on 4 vCPUs (AMD EPYC).", "HSE06 single point with band energies (4 atoms, 108 k-points, bands at 3 k-points, spin-polarised): 10 s on 16 vCPUs (AMD EPYC).", "HSE06 single point, 4 runs (spin-polarised, cell with vacuum): from 1.7 min (24 atoms, 8 k-points) to 6.1 min (40 atoms, 10 k-points) on 16 vCPUs (AMD EPYC), summing to 12 min.", "Together these used 13 vCPU-hours.", "These runs were for 5 cuts of its faces together."]}}